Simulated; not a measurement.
{"series": "Rh(Me-amd)(CO)2* + O* → Rh(CO)2* + CH3NC(CH3)(O)NCH3* (Me-amd is N,N'-dimethylacetamidinate, C4H9N2) on Rh(111)", "what_changes": "the layer that covers the face", "about": "These values are gathered from the members' own records, and the series may have further members that aren't given here. A pair of members is compared in the methods that have both. The methods disagree on it if two put it in opposite orders, each by more than any stated margin, and it's otherwise too close to tell if one is within that margin. Signs are counted likewise. A percentage is null where the mean size is within the margin. Agreement between methods doesn't show that they're right.", "quantities": [{"quantity": "the top above the reactants, in eV", "methods_and_checks": ["Plane-wave PAW DFT. rev-vdW-DF2 made the structures and vibrations, from starts that learned potentials proposed, and r²SCAN+rVV10, optB88-vdW and RPBE are single points on those structures. optB88-vdW is close kin to rev-vdW-DF2, so their agreement shows little. RPBE has no dispersion, so it binds large fragments too weakly, to the slab and to each other. A star marks what is adsorbed. Energies are electronic, with no zero-point energy unless they say so. PET-MAD ran with D3 dispersion. A covered cell keeps its whole layer, and no barrier to getting through that is counted. Against 15 barriers of small molecules on Ru, Rh, Ir and NiAl, derived from measurements (three are those of functionals that match molecular beams, one of them RPBE), the mean absolute error was 0.41 eV (46% of the mean size) in rev-vdW-DF2, 0.50 (55%) in r²SCAN+rVV10, 0.35 (39%) in optB88-vdW and 0.16 (18%) in RPBE. On average rev-vdW-DF2 put the 7 from the gas 0.56 eV (77%) too low, the 5 splittings on the surface 0.29 eV (31%) too low and the 3 recombinations 0.28 eV (22%) too high. In rev-vdW-DF2, 29 differences between them of over 0.2 eV (0.87 on average) were 58% off, and 86% had the right sign. So rev-vdW-DF2 missed our pass mark (0.2 eV and 25%, with differences under 50% off and 85% right in sign). RPBE met it. Trends between faces are barely tested. No measured case had a halogen, a precursor or a large ligand, or was on Mo or a silicide. That check is of clean faces. Among spectators only two values were checked, water's binding among O on Ru and CO's barrier to burning among O on Rh (with 0.44 of a layer, against the measured 0.5), and the mean absolute error was 0.18 eV (20% of the mean size) in rev-vdW-DF2, 0.33 (37%) in r²SCAN+rVV10, 0.18 (21%) in optB88-vdW and 0.27 (30%) in RPBE. These are too few for a pass."], "members": [{"member": "none", "note": "On the lowest proposed path DFT couldn't converge this step's saddle, so the barrier is only an estimate, which may be too high or too low.", "r²SCAN+rVV10": 1.96, "optB88-vdW": 1.79, "RPBE": 1.77}, {"member": "O*, 16 in the cell, or 10.2 a nm²", "note": "Its own record lists doubts.", "rev-vdW-DF2": 4.61, "r²SCAN+rVV10": 5.11, "optB88-vdW": 4.6, "RPBE": 4.5}]}]}